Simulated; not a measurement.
{"formula": "C24H24O2S6", "space_group": "P-1", "property": "band gap under pressure", "method": {"name": "r²SCAN+rVV10, from cells of slightly less and more volume with the shape and atoms relaxed, at 0 K", "program": "dft", "known_error": "In our tests of r²SCAN on nine mostly stiff crystals without moments, the gap's dE/d ln V was on average 1.0 eV from the measured one and its dE/dP 7 meV per GPa, though a soft crystal's error per GPa can be many times that."}, "notes": ["Its molecules, chains or layers are only weakly bound to one another, so the modulus, and any slope per GPa, is rough."], "caution": "Some of these results are doubtful; see the notes after them.", "structure": {"cell": {"a": 6.232, "b": 8.571, "c": 11.401, "alpha": 79.26, "beta": 78.87, "gamma": 87.69}, "sites": [["C", "2i", -0.0033, 0.2277, 0.2362], ["C", "2i", 0.0079, 0.9269, 0.6995], ["C", "2i", 0.0815, 0.7835, 0.0583], ["C", "2i", 0.0895, 0.9488, 0.9906], ["C", "2i", 0.1477, 0.2144, 0.5498], ["C", "2i", 0.1958, 0.2657, 0.1573], ["C", "2i", 0.2878, 0.4664, 0.4019], ["C", "2i", 0.2907, 0.9834, 0.9108], ["C", "2i", 0.3358, 0.2947, 0.4547], ["C", "2i", 0.3475, 0.1423, 0.1599], ["C", "2i", 0.439, 0.8599, 0.9098], ["C", "2i", 0.4829, 0.54, 0.3087], ["H", "2i", -0.0009, 0.2146, 0.5121], ["H", "2i", 0.1137, 0.2702, 0.6305], ["H", "2i", 0.1416, 0.6919, 0.7548], ["H", "2i", 0.1438, 0.4708, 0.3592], ["H", "2i", 0.2292, 0.3791, 0.0971], ["H", "2i", 0.2458, 0.5352, 0.4753], ["H", "2i", 0.3266, 0.099, 0.8545], ["H", "2i", 0.3747, 0.2274, 0.3805], ["H", "2i", 0.3701, 0.4658, 0.6516], ["H", "2i", 0.4542, 0.6642, 0.272], ["H", "2i", 0.4822, 0.2901, 0.4954], ["H", "2i", 0.481, 0.5226, 0.7681], ["O", "2i", 0.064, 0.2855, 0.8656], ["S", "2i", 0.2298, 0.0101, 0.5954], ["S", "2i", 0.2366, 0.9763, 0.2636], ["S", "2i", 0.3385, 0.6875, 0.011]], "relaxed_in": "r²SCAN+rVV10", "starting_structure": "a measured one from the Crystallography Open Database"}, "values": {"gap_slope_with_pressure_meV_per_GPa": -107, "gap_slope_with_log_volume_eV": 1.17, "least_direct_gap_slope_with_log_volume_eV": 0.99, "hydrostatic_bulk_modulus_GPa": 10.9}, "ground_state": {"method": "r²SCAN+rVV10", "program": "dft", "energy_above_hull_meV_per_atom": 155, "band_gap_eV": 0.52, "magnetic_order": "none"}, "notes_on_the_results": {"notes": ["With 2% less and more volume (steps of 0.02 in ln V), and the shape and atoms relaxed, the pressure changes by +0.24 and −0.20 GPa, which is a bulk modulus of 10.9 GPa. Each 1% of volume changes a by 0.36%, b by 0.39% and c by 0.35%, and the angles too.", "The r²SCAN+rVV10 gap changes by −24 meV when squeezed and by +23 meV when stretched, so dE/d ln V is 1.17 eV and dE/dP is −107.3 meV per GPa.", "The least direct gap changes by −20 meV when squeezed and by +19 meV when stretched, so its dE/d ln V is 0.99 eV and its dE/dP is −90.3 meV per GPa.", "A slope of under 1 eV in the volume is within the method's error, so even its sign is unsure.", "The remaining notes are on the crystal's structure and ground state.", "In our tests on crystals of molecules, so narrow a gap in r²SCAN+rVV10 was typically 25 to 40% narrower than HSE06's, which may itself be too narrow."]}, "run_times": {"this_property": ["r²SCAN+rVV10 relaxation in a fixed cell, 11 runs (56 atoms, 72 k-points): from 37 s (1 step) to 2.6 min (9 steps) on 16 vCPUs (Intel Xeon), summing to 17 min.", "r²SCAN+rVV10 single point with band energies, 3 runs (56 atoms, 48 k-points): from 27 s to 44 s (both of those: bands at 41 k-points) on 16 vCPUs (Intel Xeon), summing to 99 s.", "Together these used 5.1 vCPU-hours."]}}